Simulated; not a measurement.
{"formula": "Na2Np2VS6", "space_group": "C2/m", "property": "relaxed structure and formation energy", "method": {"name": "r²SCAN", "program": "dft", "known_error": "On compounds of Pa to Cm in our tests, with or without rVV10, it missed over 50 measured formation enthalpies by 0.07 to 0.08 eV per atom and 147 volumes by 2.2% on average."}, "notes": ["A learned potential took the relaxation's first steps, and DFT finished it. No distortion of lower symmetry was looked for, except any that an order of spins or orbitals brings, so the crystal may be unstable against one.", "The values with spin–orbit coupling rest on a further run, with no atom moved and the spins started along c. All the others leave it out. With Pa to Cm we haven't tested the coupling's effect on the formation energy against measurement, and it can differ much between functionals and between programs.", "The hull is built from a list of measured and predicted phases of these elements, in the same method. Most of those were relaxed by a learned potential and then loosely by DFT, which in a few left the potential's cell as it was.", "In our tests the cohesive energies of 22 transition metals missed by 0.4 eV per atom on average, and a compound carries its elements' errors in proportion.", "In our tests the cohesive energies of Th to Cm missed by up to 1 eV per atom.", "A label such as S1 counts that element's sites, in the structure's order.", "The formation energy is relative to bcc Na, α-Np, bcc V and orthorhombic S₈.", "Our list of phases has no other structure of this formula, so none was compared.", "A partly filled 5f shell has several states in r²SCAN, and a calculation can end in one that is up to 0.1 eV per atom above the lowest, with another gap and another ranking of the magnetic orders.", "The moments on neptunium are the spins alone, without the orbital moment, which opposes the spin and is usually as large or larger. The real moments on neptunium, and their order, may be quite different, or they may vanish.", "Neptunium has no stable isotope, so this crystal is radioactive.", "r²SCAN can choose the wrong magnetic order, or give one to a crystal that really has none."], "caution": "Some of these results are doubtful; see the notes after them.", "values": {"formation_energy_eV_per_atom": -1.689, "energy_above_hull_meV_per_atom": 50, "cohesive_energy_eV_per_atom": 4.71, "band_gap_eV": 0.4, "gap_is_direct": true, "least_direct_gap_eV": 0.4, "density_g_per_cm3": 4.89, "volume_Å3_per_atom": 23.54, "magnetic_order": "ferromagnetic", "kind_of_order_is_decided_in_this_method": false, "net_moment_μB_per_formula_unit": 9.0, "formation_energy_with_spin_orbit_eV_per_atom": -1.682, "band_gap_with_spin_orbit_eV": 0.34, "dimensions_of_bonding": 3, "is_polar": false, "nearest_neighbours_Å": {"V–S": 2.53, "Np–S": 2.7, "Na–S": 2.87}, "neighbours": {"Na": "6 S (2 at 2.87, 2 at 2.88 and 2 at 2.99 Å) [NaS₆ octahedron, angles 79 to 99°]", "Np": "6 S (2 at 2.70, 2 at 2.71 and 2 at 2.72 Å) [NpS₆ octahedron, angles 83 to 96°]", "V": "6 S (2 at 2.53 and 4 at 2.58 Å) [VS₆ octahedron]", "S1": "1 V at 2.53 Å, 2 Np at 2.71 Å and 2 Na at 2.87 Å", "S2": "1 V at 2.58 Å, 2 Np at 2.70 and 2.72 Å and 2 Na at 2.88 and 2.99 Å"}, "shortest_distances_of_other_pairs_Å": {"Np–Np": 3.81, "Na–Na": 3.84, "Np–V": 3.85}, "lowest_mixture_of_other_formulas": [{"formula": "Na2NpS3", "space_group": "C2/m", "share_of_atoms": 0.545, "formation_energy_eV_per_atom": -1.746, "structure_is_by_analogy": true}, {"formula": "Np3S5", "space_group": "Pnma", "share_of_atoms": 0.242, "formation_energy_eV_per_atom": -2.105, "structure_is_from": "the Materials Project"}, {"formula": "V3S4", "space_group": "C2/m", "share_of_atoms": 0.212, "formation_energy_eV_per_atom": -1.304, "structure_is_from": "the Materials Project"}], "energy_above_that_mixture_meV_per_atom": 50}, "structure": {"cell": {"a": 6.717, "b": 11.511, "c": 7.052, "beta": 108.23}, "sites": [["Na", "4g", 0, 0.1668, 0], ["Np", "4h", 0, 0.3344, 0.5], ["V", "2c", 0, 0, 0.5], ["S", "4i", 0.2387, 0, 0.2839], ["S", "8j", 0.2301, 0.1605, 0.7178]], "relaxed_in": "r²SCAN", "before_relaxation": {"source": "a calculated one from the Alexandria database", "space_group": "C2/m", "cell": {"a": 6.638, "b": 11.356, "c": 7.122, "beta": 107.92}, "sites": [["Na", "4g", 0, 0.1692, 0], ["Np", "4h", 0, 0.3346, 0.5], ["V", "2c", 0, 0, 0.5], ["S", "4i", 0.2353, 0, 0.2858], ["S", "8j", 0.2281, 0.1576, 0.7141]]}}, "notes_on_the_results": {"notes": ["Through its 6 S, Na shares edges with 3 Na, 4 Np and 2 V, and corners with 4 Np and 2 V. Through its 6 S, Np shares edges with 4 Na, 3 Np and 3 V, and corners with 4 Na. Through its 6 S, V shares edges with 4 Na and 6 Np, and corners with 4 Na.", "The magnetic order is undecided, since the lowest states are too close to rank with confidence.", "The band gap is direct, at the zone-boundary point k = (0, 0, 0.5). Both edges of the gap belong to the majority spin. The conduction bands are as low at Γ, to within 0.01 eV. r²SCAN puts the filled 5f levels of neptunium too high and the empty ones too low, so the real gap may be much wider than r²SCAN's. Here k is in the reciprocal axes of the conventional cell.", "Spin–orbit coupling changes the gap by at most a third, and on average narrows the direct gaps by under a third of the least one, so the bands are taken not to be inverted by it."]}, "run_times": {"relaxation_and_ground_state": ["The learned potential PET-OMat, first guess at the structure, which DFT may not use (11 atoms): 10 s on 4 vCPUs (AMD EPYC).", "r²SCAN single point, 8 runs (11 atoms, spin-polarised): from 67 s (80 k-points, light settings) to 1.9 min (84 k-points, light settings) on 4 vCPUs (Intel Xeon), summing to 12 min.", "r²SCAN single point, 14 runs (spin-polarised): from 18 s (22 atoms, 40 k-points, light settings) to 2.4 min (22 atoms, 48 k-points, light settings) on 16 vCPUs, summing to 15 min.", "r²SCAN relaxation (11 atoms, 84 k-points, spin-polarised, 7 steps): 3.0 min on 16 vCPUs (Intel Xeon).", "r²SCAN single point with band energies, 2 runs (11 atoms, 192 k-points, spin-polarised): 49 s (bands at 10 k-points) and 1.7 min (bands at 150 k-points) on 16 vCPUs (Intel Xeon).", "r²SCAN single point with band energies (11 atoms, 45 k-points, bands at 13 k-points, spin-polarised): 94 s on 4 vCPUs (Intel Xeon).", "r²SCAN+SOC single point with band energies, 2 runs (11 atoms, 45 k-points): 92 s (bands at 13 k-points) and 5.0 min (with a search for the band edges over many further k-points) on 16 vCPUs (Intel Xeon).", "Together these used 8.2 vCPU-hours."]}}